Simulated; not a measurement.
{"formula": "Pd6BP", "space_group": "P-31c", "property": "Bader charges", "method": {"name": "r²SCAN, with Bader's analysis of the density", "program": "our DFT code", "known_error": "In our tests on over 100 crystals, our DFT code's and VASP's mean charges of an element differed by 0.01 e in the median, and by about 0.3 e at most, in perchlorates, where our DFT code's match a calculation with all the electrons."}, "notes": ["A Bader charge is not an oxidation state: in a salt it's usually smaller, and in an alloy it also counts how the atoms share the space.", "Our own script averages the atoms' charges, and gives any maximum of the density on a bond between two like atoms of a non-metal or metalloid to those atoms.", "Electrons between the atoms, as in an electride, count as an atom's unless the density has a maximum there."], "structure": {"cell": {"a": 5.262, "c": 9.622}, "sites": [["Pd", "12i", 0.0356, 0.3462, 0.6206], ["B", "2b", 0, 0, 0], ["P", "2c", "1/3", "2/3", 0.25]], "relaxed_in": "r²SCAN", "starting_structure": "a calculated one from the Alexandria database"}, "values": {"mean_charges_e": {"Pd": -0.08, "B": 0.28, "P": 0.23}, "mean_basin_volumes_Å3": {"Pd": 16.2, "B": 6.1, "P": 11.8}}, "ground_state": {"method": "r²SCAN", "program": "our DFT code", "energy_above_hull_meV_per_atom": 35, "magnetic_order": "none"}, "run_times": {"this_property": ["Our DFT code, r²SCAN single point with Bader charges (16 atoms, 500 k-points): 15 s on 16 vCPUs (Intel Xeon)."]}}